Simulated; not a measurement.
{"formula": "FeB", "space_group": "Pnma", "property": "the elastic constants, and the bulk, shear and Young's moduli, in a hybrid", "method": {"name": "small strains in a hybrid, starting from the crystal as relaxed in HSEsol", "program": "dft", "run_in": "HSEsol", "in_general": "The crystal is strained slightly along each independent direction, in the hybrid that relaxed it and its own magnetic order. Each cell's atoms are relaxed on a coarse k-mesh, and r²SCAN's change of stress on a fine one corrects for that, except in a magnetic or correlated insulator, or where a strain nearly closes r²SCAN's gap. The moduli are Hill's means at 0 K. The DFT code relaxes the crystal and each strained cell's atoms, and gives the stresses. Our own scripts combine them and fit the constants.", "caveats": ["Those differ slightly, which adds to the error of any difference between the runs, and can by itself fail a check."]}, "caution": "Some of these results are doubtful; see the notes after them.", "structure": {"cell": {"a": 5.552, "b": 2.944, "c": 4.168}, "sites": [["Fe", "4c", 0.1709, 0.25, 0.1159], ["B", "4c", 0.0308, 0.25, 0.597]], "relaxed_in": "HSEsol", "starting_structure": "a measured one from the Crystallography Open Database"}, "values": {"bulk_modulus_in_GPa": 140, "shear_modulus_in_GPa": 148, "Young's_modulus_in_GPa": 328}, "notes_on_the_results": {"notes": ["The DFT code strained the relaxed crystal in HSEsol. Its largest moment is 2.87 μB. Its stresses are corrected for a coarse k-mesh by runs of r²SCAN. r²SCAN has next to no gap there, so that correction is rough. HSE06 is poor for d metals. In a magnetic alloy or element, HSEsol has several states of the d orbitals, and one of lower symmetry may lie below this one. In our tests in HSE06 one did in four of eight such metals, by 0.04 to 0.21 eV per atom.", "Elastic constants in GPa (atoms relaxed under strains of about 2%, x along a and y in the plane of a and b): C₁₁ = 286, C₁₂ = 19.4, C₁₃ = 73.9, C₂₂ = 427, C₂₃ = 9.4, C₃₃ = 343, C₄₄ = 149, C₅₅ = 124, C₆₆ = 163.", "A polycrystal, by Hill's mean: bulk modulus 140 GPa, shear modulus 148 GPa, Young's modulus 328 GPa, Poisson's ratio 0.11.", "With 256 k-points on the coarse mesh in place of 216, the bulk and shear moduli are 142 and 149 GPa, and single strains' stiffnesses move by up to 3%.", "Held at the hybrid's lattice and not its own, and with its atoms relaxed, r²SCAN gives a bulk modulus of 192 GPa and a shear modulus of 141 GPa."], "on_the_method": {"caveats": ["The DFT code strained the relaxed crystal in HSEsol. Its largest moment is 2.87 μB. Its stresses are corrected for a coarse k-mesh by runs of r²SCAN.", "With 256 k-points on the coarse mesh in place of 216, the bulk and shear moduli are 142 and 149 GPa, and single strains' stiffnesses move by up to 3%.", "r²SCAN has next to no gap there, so that correction is rough. HSE06 is poor for d metals. In a magnetic alloy or element, HSEsol has several states of the d orbitals, and one of lower symmetry may lie below this one. In our tests in HSE06 one did in four of eight such metals, by 0.04 to 0.21 eV per atom."]}}, "run_times": {"this_calculation": ["r²SCAN relaxation in a fixed cell for the elastic constants, 7 runs (8 atoms, 4,416 k-points, spin-polarised): from 2.9 min (5 steps) to 8.1 min (6 steps) on 16 vCPUs, summing to 39 min.", "HSEsol relaxation in a fixed cell for the elastic constants, 7 runs (8 atoms, 216 k-points, spin-polarised): from 3.4 min (4 steps) to 12 min (11 steps) on 16 vCPUs (Intel Xeon), summing to 51 min.", "r²SCAN single point for the elastic constants, 13 runs (8 atoms, spin-polarised): from 7 s (216 k-points) to 8 s (256 k-points) on 4 vCPUs (AMD EPYC), summing to 98 s.", "r²SCAN single point for the elastic constants, 7 runs (8 atoms, 4,416 k-points, spin-polarised): 50 s to 2.2 min each on 16 vCPUs, summing to 11 min.", "HSEsol single point for the elastic constants, 6 runs (8 atoms, 256 k-points, spin-polarised): 2.3 to 4.5 min each on 16 vCPUs (Intel Xeon), summing to 18 min.", "Together these used 32 vCPU-hours."]}}